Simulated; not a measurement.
{"material": "amorphous SiO₂/largely crystalline HfO₂ with an oxide layer of 50% Dy and 50% Zr, at 3.6×10¹⁴ cations/cm²", "family": "thinner and thicker dipole layers between amorphous silica and largely crystalline hafnia", "design": {"dopant": "Dy", "codopant": "Zr", "share": 50, "cations": 4}, "added_cations_1e14_per_cm2": {"Dy": 1.81, "Zr": 1.81}, "method": "Learned potentials made this structure. NEP89 quenched the two films, and PET-MAD relaxed them, and then, with every mass set to 25 u, melted the middle of the stack at 5000 K, held it at 3200 K for 4.5 ps, cooled it to 1400 K in 9 ps and then to 100 K, and relaxed it. r²SCAN in our DFT code at 500 eV (PAW, Γ point, dipole correction) then relaxed it for up to 12 steps, towards 0.12 eV/Å. Atoms tagged 0 stayed where the potentials put them, and those tagged 2 moved as one body. The undoped stacks' and crystalline oxides' values were calculated beforehand in our DFT code, with the same PAW files. A threshold shift is the vacuum step of a blank, which is the same stack with a layer of HfO₂, less this stack's. The learned potential is poor for open 4f shells, so it melted Y in place of Dy, and only the DFT relaxation tells the two apart. There Dy is trivalent, with its 4f electrons held in the core, so their levels are left out of the gap. The blank's layer has as many cations as this one. What HSE06 adds to the blank is taken from a blank with eight. No cell was tested for whether bonds still join the silica to the hafnia.", "check_against_measurements": "At this dose the method failed its check. With La, Al and Y, mean shifts from the blank were 0.165 V off, where predicting no shift gives 0.166, though the three came out in the measured order. From the stack with no layer, which wasn't the check's zero, they were 0.05 V off. The measured values were interpolated or scaled from other doses, and the other elements and quantities are unchecked at this one. Measured with Dy alone, in other stacks: about −0.25 V from a 1 nm cap, of which an unknown share reached the interface (Van Elshocht et al., Journal of Vacuum Science and Technology B 27, 209, 2009). No measured shift was compared for Zr.", "limits": "There is no silicon channel, gate metal or fixed charge, and the layer was put at the interface by hand. The potentials have no explicit long-range electrostatics. PET-MAD's energies favour large dipoles more than r²SCAN's do, so it probably exaggerates differences between layers. The slab's free faces can set its gap. The melt's height is fixed by an assumed volume for each oxide, which the added thickness mostly repeats.", "note": "This is one small glass. Its step scatters from glass to glass by 0.6 to 1.2 V, depending on the layer, so only the mean of many is a prediction. A state's shares are as our DFT code divides it among the atoms, and another division would give other shares.", "caution": "Some of these results are doubtful; see the notes after them.", "zero_of_the_shifts": "The blank only adds HfO₂ to HfO₂, which should shift nothing, yet its vacuum step lies 0.21 ± 0.05 V from that of the stack with no layer, for an unknown cause. So the zero of these shifts is unsure by about that much, and those from the blank were mostly more negative than the measured ones. This layer's mean shift is negative from the blank and positive from the stack with no layer, so the calculation doesn't show which way it moves a threshold.", "threshold_shift_of_all_cells_V": {"mean": -0.064, "standard_error": 0.065, "cells": 128, "mean_from_the_stack_with_no_layer": 0.15}, "r2SCAN": {"vacuum_step_hafnia_less_silica_eV": -1.432, "slab_gap_eV": 3.965, "highest_filled_state_shares": {"Si": 0.0, "O": 0.95, "Hf": 0.05, "Zr": 0.0, "Dy": 0.0}, "lowest_empty_state_shares": {"Si": 0.01, "O": 0.43, "Hf": 0.31, "Zr": 0.24, "Dy": 0.01}, "threshold_shift_V": -0.311, "largest_force_left_eV_per_angstrom": 0.356, "dopants": {"Dy": {"effective_coordination_number": 4.65, "oxygen_bond_angstrom": 2.224, "share_of_its_oxygens_on_Si": 0.56, "share_of_its_oxygens_on_Hf": 0.56}, "Zr": {"effective_coordination_number": 3.9, "oxygen_bond_angstrom": 1.986, "share_of_its_oxygens_on_Si": 0.43, "share_of_its_oxygens_on_Hf": 0.43}}, "Si_O_Si_bridges": 43, "oxygens_on_one_Si": 10, "O_O_bonds": 0}, "structure_from_the_learned_potentials": {"cell_angstrom": [10.5, 10.5, 28.0], "elements": "Si O O O O O O Si O Si O O Si O Si Si O O O O O O O Si O Si Si Si O Si O O Si O Si O O O Si Si O O O O O O Si Si O O O O O O Si Si O O O O O Si Si O O O O Si O Si O Si O Hf Hf O Hf Hf Hf O O Hf Hf O O Hf Hf O Hf O O O O O O O Hf O Hf Hf O O O Hf O O O O O O Hf O O Hf O O O Hf O O O Hf O O O Hf O Hf O O O O O O O Hf Hf O Hf Hf O O O O O O Zr O Zr O O O Dy Dy O", "tags": "00010101010100010110011010101001110000010110100111100011001011001011111012222121222122121121212221111221221122111111122222211221112121211221211111111111111", "positions_angstrom": [[4.192, 7.309, 6.284], [10.113, 2.678, 6.96], [5.676, 0.878, 5.162], [2.174, 5.832, 10.816], [7.445, 2.252, 6.668], [3.735, 7.51, 11.991], [2.158, 2.069, 6.439], [3.744, 5.978, 11.284], [2.629, 6.923, 6.057], [0.876, 2.5, 12.18], [1.363, 6.406, 8.385], [2.089, 8.385, 10.169], [7.486, 5.762, 8.619], [6.693, 7.176, 8.506], [5.198, 10.013, 5.981], [8.063, 0.362, 9.735], [8.448, 8.192, 6.418], [7.604, 5.187, 10.134], [8.28, 8.775, 15.513], [10.499, 6.681, 6.017], [5.989, 3.708, 5.294], [9.728, 7.169, 14.252], [4.484, 6.678, 18.129], [3.377, 1.341, 7.234], [9.307, 9.707, 13.343], [1.363, 6.176, 6.757], [9.052, 0.619, 12.608], [5.959, 2.256, 6.045], [3.897, 10.174, 11.142], [1.162, 3.162, 7.12], [6.44, 9.789, 7.003], [8.552, 5.731, 12.628], [1.352, 6.938, 9.903], [8.986, 0.278, 11.044], [8.837, 1.728, 7.265], [5.156, 6.067, 5.925], [8.263, 9.516, 8.821], [6.666, 4.734, 7.665], [5.213, 7.354, 9.122], [6.568, 2.494, 13.287], [4.788, 8.552, 5.378], [3.547, 2.82, 10.552], [4.574, 6.073, 9.888], [4.737, 2.256, 7.145], [6.478, 0.496, 10.173], [1.644, 3.34, 8.676], [6.424, 5.077, 6.071], [5.52, 9.928, 10.969], [7.679, 1.33, 13.063], [2.366, 2.61, 12.898], [5.02, 2.271, 12.774], [8.926, 6.031, 7.935], [8.643, 1.626, 8.873], [3.774, 10.405, 6.651], [3.758, 3.079, 12.147], [7.296, 5.215, 11.756], [4.245, 7.67, 7.882], [7.83, 5.786, 5.57], [5.449, 8.584, 10.084], [1.404, 4.589, 6.434], [6.557, 2.621, 14.931], [9.655, 8.781, 14.583], [8.938, 6.659, 6.425], [8.978, 0.225, 6.653], [10.356, 1.53, 12.988], [2.813, 1.052, 8.732], [10.438, 6.92, 10.67], [2.292, 2.247, 9.693], [1.147, 1.794, 10.736], [2.865, 8.94, 11.502], [6.079, 6.211, 12.04], [8.029, 9.513, 7.21], [7.778, 9.689, 19.237], [9.546, 1.551, 22.411], [4.298, 9.384, 21.31], [0.799, 7.946, 22.834], [6.047, 1.549, 22.412], [0.682, 3.188, 17.562], [9.546, 6.8, 22.41], [6.106, 9.591, 12.419], [2.548, 8.268, 21.018], [7.796, 9.387, 21.313], [2.547, 6.797, 22.407], [5.822, 3.844, 17.194], [0.793, 5.505, 22.777], [0.797, 4.134, 21.308], [8.348, 6.423, 15.594], [7.792, 5.507, 22.783], [2.527, 0.485, 18.648], [4.222, 4.374, 19.198], [7.798, 2.7, 22.837], [0.552, 9.147, 15.331], [6.047, 3.02, 21.022], [1.91, 6.826, 17.243], [7.798, 7.949, 22.838], [4.296, 7.946, 22.836], [7.795, 4.137, 21.311], [2.305, 2.17, 17.176], [8.12, 8.628, 17.552], [5.835, 0.176, 18.739], [9.672, 9.955, 17.515], [2.547, 3.017, 21.016], [4.295, 2.696, 22.836], [5.232, 7.662, 16.578], [7.792, 0.258, 22.786], [9.535, 0.298, 20.826], [6.137, 9.32, 17.193], [7.076, 6.795, 17.567], [0.799, 2.696, 22.835], [2.542, 0.293, 20.825], [2.791, 5.699, 18.802], [9.426, 2.328, 17.245], [9.613, 7.287, 17.136], [4.138, 2.643, 16.449], [3.964, 4.7, 12.27], [7.318, 1.449, 18.098], [7.034, 3.728, 12.36], [0.797, 9.384, 21.309], [9.545, 8.272, 21.022], [6.042, 0.297, 20.826], [0.793, 0.255, 22.778], [4.297, 4.135, 21.309], [2.543, 5.543, 20.824], [1.156, 4.49, 18.976], [4.447, 1.474, 18.159], [6.047, 6.798, 22.41], [6.041, 5.546, 20.824], [6.124, 5.203, 18.671], [1.094, 9.344, 19.181], [6.402, 6.81, 15.13], [4.297, 0.255, 22.781], [0.681, 1.532, 18.961], [6.048, 8.271, 21.022], [4.161, 9.656, 19.235], [9.534, 5.547, 20.825], [7.534, 2.986, 16.649], [9.26, 0.892, 18.774], [9.546, 3.022, 21.022], [2.547, 1.548, 22.409], [0.817, 8.585, 17.364], [4.296, 5.504, 22.78], [2.387, 9.841, 17.009], [7.685, 4.192, 19.148], [3.466, 4.532, 16.018], [1.612, 6.084, 13.621], [0.232, 3.957, 12.056], [1.961, 5.647, 15.458], [0.642, 4.362, 15.958], [0.035, 5.888, 12.382], [4.075, 8.252, 15.082], [8.43, 4.573, 15.961], [2.073, 9.388, 12.794], [2.702, 10.042, 14.768], [5.564, 7.786, 13.311], [3.942, 1.242, 15.182]]}, "structure_after_r2SCAN": {"cell_angstrom": [10.5, 10.5, 28.0], "elements": "Si O O O O O O Si O Si O O Si O Si Si O O O O O O O Si O Si Si Si O Si O O Si O Si O O O Si Si O O O O O O Si Si O O O O O O Si Si O O O O O Si Si O O O O Si O Si O Si O Hf Hf O Hf Hf Hf O O Hf Hf O O Hf Hf O Hf O O O O O O O Hf O Hf Hf O O O Hf O O O O O O Hf O O Hf O O O Hf O O O Hf O O O Hf O Hf O O O O O O O Hf Hf O Hf Hf O O O O O O Zr O Zr O O O Dy Dy O", "tags": "00010101010100010110011010101001110000010110100111100011001011001011111012222121222122121121212221111221221122111111122222211221112121211221211111111111111", "positions_angstrom": [[4.192, 7.309, 6.284], [10.113, 2.678, 6.96], [5.676, 0.878, 5.162], [2.132, 5.871, 10.831], [7.445, 2.252, 6.668], [3.653, 7.549, 12.031], [2.158, 2.069, 6.439], [3.696, 6.02, 11.318], [2.629, 6.923, 6.057], [0.89, 2.398, 12.152], [1.363, 6.406, 8.385], [2.046, 8.428, 10.217], [7.486, 5.762, 8.619], [6.693, 7.176, 8.506], [5.198, 10.013, 5.981], [8.054, 0.364, 9.72], [8.448, 8.192, 6.418], [7.573, 5.264, 10.158], [8.076, 9.114, 15.535], [10.499, 6.681, 6.017], [5.989, 3.708, 5.294], [9.668, 7.311, 14.686], [4.116, 7.074, 18.059], [3.377, 1.341, 7.234], [9.187, 9.653, 13.271], [1.363, 6.176, 6.757], [9.021, 0.601, 12.572], [5.959, 2.256, 6.045], [3.889, 10.2, 11.116], [1.162, 3.162, 7.12], [6.44, 9.789, 7.003], [8.648, 5.838, 12.578], [1.328, 6.985, 9.885], [8.998, 0.274, 11.01], [8.837, 1.728, 7.265], [5.156, 6.067, 5.925], [8.263, 9.516, 8.821], [6.666, 4.734, 7.665], [5.213, 7.354, 9.122], [6.605, 2.587, 13.236], [4.788, 8.552, 5.378], [3.517, 2.857, 10.558], [4.571, 6.107, 9.952], [4.737, 2.256, 7.145], [6.469, 0.512, 10.135], [1.644, 3.34, 8.676], [6.424, 5.077, 6.071], [5.51, 9.951, 10.937], [7.688, 1.407, 12.971], [2.375, 2.53, 12.888], [5.048, 2.323, 12.742], [8.926, 6.031, 7.935], [8.643, 1.626, 8.873], [3.774, 10.405, 6.651], [3.752, 3.096, 12.15], [7.315, 5.348, 11.788], [4.245, 7.67, 7.882], [7.83, 5.786, 5.57], [5.433, 8.594, 10.079], [1.404, 4.589, 6.434], [6.641, 2.75, 14.852], [9.485, 8.967, 14.675], [8.938, 6.659, 6.425], [8.978, 0.225, 6.653], [10.376, 1.443, 12.986], [2.813, 1.052, 8.732], [10.4, 6.918, 10.607], [2.292, 2.242, 9.685], [1.169, 1.707, 10.712], [2.82, 9.02, 11.544], [6.125, 6.345, 12.177], [8.029, 9.513, 7.21], [7.417, 10.176, 19.294], [9.18, 2.017, 22.458], [3.932, 9.85, 21.358], [0.434, 8.411, 22.882], [5.681, 2.015, 22.459], [0.322, 3.633, 17.622], [9.18, 7.266, 22.457], [6.11, 9.656, 12.388], [2.182, 8.733, 21.065], [7.43, 9.853, 21.361], [2.182, 7.263, 22.454], [5.392, 4.267, 17.112], [0.428, 5.97, 22.824], [0.431, 4.599, 21.356], [8.058, 6.804, 15.934], [7.426, 5.973, 22.831], [2.13, 0.927, 18.732], [3.916, 4.79, 19.253], [7.432, 3.165, 22.885], [0.342, 9.523, 15.374], [5.682, 3.485, 21.069], [1.47, 7.347, 17.347], [7.432, 8.414, 22.885], [3.931, 8.411, 22.883], [7.43, 4.603, 21.359], [1.798, 2.418, 17.188], [7.806, 9.172, 17.605], [5.46, 0.624, 18.809], [9.328, 10.499, 17.541], [2.181, 3.483, 21.064], [3.929, 3.162, 22.883], [4.944, 8.158, 16.629], [7.426, 0.724, 22.833], [9.169, 0.764, 20.874], [5.835, 9.836, 17.215], [6.754, 7.312, 17.705], [0.434, 3.161, 22.882], [2.177, 0.759, 20.872], [2.416, 6.023, 18.693], [9.042, 2.806, 17.346], [9.282, 7.794, 17.405], [3.639, 3.142, 16.753], [3.916, 4.73, 12.292], [6.914, 1.92, 18.206], [7.05, 3.848, 12.347], [0.432, 9.849, 21.357], [9.18, 8.738, 21.07], [5.676, 0.762, 20.873], [0.428, 0.72, 22.826], [3.931, 4.6, 21.356], [2.178, 6.009, 20.872], [0.732, 4.896, 19.079], [4.018, 1.962, 18.354], [5.682, 7.263, 22.458], [5.675, 6.012, 20.871], [5.753, 5.633, 18.695], [0.719, 9.88, 19.243], [6.141, 7.19, 15.288], [3.932, 0.72, 22.829], [0.294, 2.052, 19.083], [5.682, 8.736, 21.07], [3.806, 10.087, 19.276], [9.169, 6.013, 20.872], [7.133, 3.293, 16.664], [8.898, 1.399, 18.859], [9.181, 3.487, 21.07], [2.181, 2.014, 22.456], [0.493, 9.107, 17.443], [3.931, 5.969, 22.828], [2.123, 10.262, 17.066], [7.282, 4.626, 19.198], [2.474, 4.983, 16.818], [1.466, 6.129, 13.676], [0.257, 3.858, 11.98], [1.191, 6.161, 15.598], [-0.043, 4.81, 15.988], [0.078, 5.789, 12.256], [3.898, 8.765, 15.078], [7.918, 4.978, 16.179], [2.097, 9.547, 12.851], [2.529, 10.511, 14.82], [5.423, 7.955, 13.363], [3.718, 1.832, 15.39]]}, "notes_on_the_results": {"known_limit": "Where our DFT code holds a lanthanide's 4f shell in the core, it uses pslibrary's PAW files with an added f projector. That projector was set by agreement with VASP, so a repeat in VASP isn't wholly independent. "}, "run_times": ["melt and quench of 2 cells with the learned potential PET-MAD, 64 runs (155 atoms): 1,913 to 5,503 s each on 4 vCPUs (AMD EPYC, Intel Xeon).", "r²SCAN relaxation in our DFT code, 128 runs (155 atoms): 96 to 713 s each on 16 vCPUs (AMD EPYC, Intel Xeon).", "HSE06 single point in our DFT code, 4 runs (155 atoms): 552 to 812 s each on 16 vCPUs (AMD EPYC)."]}